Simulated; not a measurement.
{"formula": "Ti6IrTe2", "space_group": "P-62m", "property": "optical response and colour of a metal", "method": {"name": "r²SCAN", "program": "dft", "known_error": "In our tests on 21 metals, its reflectance near 633 nm missed the measured one by 4 percentage points in the median, but by 19 to 28 in copper, TiN and AuAl₂, and in an earlier test by 38 in VN."}, "notes": ["The spectrum is that of independent particles, without local fields or spin–orbit coupling. The free electrons' damping isn't calculated, but taken as 0.1 eV. The transitions between bands are smeared by 0.1 eV, and their lifetimes, which would smooth peaks and dips, are left out.", "A reflectance is a flat surface's at normal incidence, and the colour is that of its mirror reflection in daylight. They and ε are means over polarisations. The film is free-standing and has that mean ε, and the sunlight is AM1.5G. The sphere is far smaller than the wavelength, and a value for a range is a mean over photon energy. The dip is the lowest clear local minimum from 390 to 750 nm, and its place is only rough.", "The lowest plasmon is taken as the first energy at which ε₁ rises through zero with an ε₂ under 2, or under 5 if that zero is sharp. The strongest peak of energy loss can lie far higher. Over 8 eV ε₁ often grazes zero, so the plasmon can be many eV wide, and another zero could have counted. Its energy hasn't been tested against measurement."], "values": {"unscreened_plasma_energy_of_free_electrons_eV": 2.81, "least_unscreened_plasma_energy_over_polarisations_eV": 1.72, "polarisation_of_plasmon_and_onset": "along c", "lowest_plasmon_eV": 17.67, "interband_onset_eV": null, "reflectance_percent": {"450 nm": 52, "550 nm": 53, "633 nm": 59, "650 nm": 60}, "permittivity_at_633_nm": {"ε1": -2.6, "ε2": 24}, "dip_in_reflectance": {"wavelength_nm": 490, "reflectance_percent": 50}, "interband_ε2": {"0.5 eV": 61, "0.75 eV": 45, "1 eV": 43, "1.25 eV": 37, "1.5 eV": 29, "2 eV": 23, "3 eV": 19, "5 eV": 7.6}, "plasmonic_quality_−ε1/ε2_at_633_nm": 0.11, "colour_CIELAB": {"L*": 78, "a*": 4, "b*": 3, "C*": 5}, "sunlight_absorbed_by_an_opaque_piece_percent": 42, "daylight_through_a_10_nm_film_percent": 23, "width_of_hyperbolic_range_eV": 0.0, "absorption_of_a_small_sphere_in_water_um2_per_um3": {"400 to 700 nm": 13, "700 to 1350 nm": 4.0}, "mean_interband_ε2_from_800_to_2500_nm": 41}, "structure": {"cell": {"a": 7.286, "c": 3.509}, "sites": [["Ti", "3f", 0.4036, 0, 0], ["Ti", "3g", 0.751, 0, 0.5], ["Ir", "1a", 0, 0, 0], ["Te", "2d", "1/3", "2/3", 0.5]], "relaxed_in": "r²SCAN", "starting_structure": "a calculated one from the Open Quantum Materials Database"}, "ground_state": {"method": "r²SCAN", "program": "dft", "energy_above_hull_meV_per_atom": 73, "magnetic_order": "none"}, "notes_on_the_results": {"notes": ["The free electrons' plasma energy is 2.81 eV (1.7 across c and 4.2 along c). The plasmon is given for light polarised along c, where the crystal conducts best. That polarisation's ε₁ first rises through zero at 0.80 eV, but with an ε₂ of 47 that is too damped to count as a plasmon. The lowest zero that is sharp, or has little loss, is the plasmon at 17.67 eV.", "For light polarised along c, the ε₂ of the transitions between bands is already over 1 at 0.3 eV, the lowest energy that is looked at, so no onset is given. A clear window, in which it stays under 1 just above the plasmon, is looked for only where the plasmon lies under 5 eV.", "At 633 nm, depending on the polarisation, it reflects 58% across c and 61% along c, a contrast of 4 points by the unrounded values.", "The absorption of a small sphere of it in water has no strong, clear peak between 0.5 and 5 eV, but rises to 57 μm² per μm³ by 5 eV. The sphere's plasmon needs ε₁ near −3.5 and a small ε₂.", "From 2.19 eV to 2.97 eV, ε₁ is negative for one polarisation and positive for another, and that is the widest of several such stretches. But to count as hyperbolic it has to be larger in size than ε₂ in both, and no such range is 0.05 eV wide. Within that stretch it comes nearest at 2.82 eV, where ε is 2.2 + 20i across c and −1.7 + 16i along c."]}, "run_times": {"this_property": ["r²SCAN single point with independent-particle optics (9 atoms, 432 k-points, 147 bands, k·p interpolation between the k-points): 1.9 min on 4 vCPUs (AMD EPYC)."]}}